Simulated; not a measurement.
{"material": "amorphous SiO₂/largely crystalline HfO₂ with an oxide layer of 75% Y and 25% W", "family": "dipole layers between amorphous silica and largely crystalline hafnia", "design": {"dopant": "Y", "codopant": "W", "share": 25}, "added_cations_1e14_per_cm2": {"W": 1.81, "Y": 5.44}, "method": "Learned potentials made this structure. NEP89 quenched the two films, and PET-MAD relaxed them, and then, with every mass set to 25 u, melted the middle of the stack at 5000 K, held it at 3200 K for 4.5 ps, cooled it to 1400 K in 9 ps and then to 100 K, and relaxed it. r²SCAN at 500 eV (PAW, Γ point, dipole correction) then relaxed it for up to 12 steps, towards 0.12 eV/Å. Atoms tagged 0 stayed where the potentials put them, and those tagged 2 moved as one body. The undoped stacks' and crystalline oxides' values were calculated beforehand in the DFT code, with the same PAW files. A threshold shift is the vacuum step of a blank, which is the same stack with a layer of HfO₂, less this stack's.", "check_against_measurements": "This method missed its check: for six elements, differences between mean shifts were 0.32 V off, where 0.25 was allowed and predicting no change gives 0.44. That supports a large change's direction, and not its size. The other quantities are unchecked. No measured shift was compared for W. Measured with Y alone, in other stacks: −0.14 V for 0.1 nm of its oxide, and −0.22 V for 0.7 nm (Zheng et al., IEEE Transactions on Electron Devices, 2022).", "limits": "There is no silicon channel, gate metal or fixed charge, and the layer was put at the interface by hand. The potentials have no explicit long-range electrostatics. PET-MAD's energies favour large dipoles more than r²SCAN's do, so it probably exaggerates differences between layers. The slab's free faces can set its gap. The melt's height is fixed by an assumed volume for each oxide, which the added thickness mostly repeats.", "note": "This is one small glass. Its step scatters from glass to glass by 0.6 to 1.2 V, depending on the layer, so only the mean of many is a prediction. A state's shares are as the DFT code divides it among the atoms, and another division would give other shares.", "zero_of_the_shifts": "The blank only adds HfO₂ to HfO₂, which should shift nothing, yet its vacuum step lies 0.26 ± 0.05 V from that of the stack with no layer, for an unknown cause. So the zero of these shifts is unsure by about that much, and those from the blank were mostly more negative than the measured ones.", "threshold_shift_of_all_cells_V": {"mean": -0.401, "standard_error": 0.072, "cells": 128, "mean_from_the_stack_with_no_layer": -0.137}, "r2SCAN": {"vacuum_step_hafnia_less_silica_eV": -1.996, "slab_gap_eV": 3.072, "highest_filled_state_shares": {"O": 0.94, "Si": 0.0, "Hf": 0.05, "Y": 0.0, "W": 0.0}, "lowest_empty_state_shares": {"O": 0.37, "Si": 0.0, "Hf": 0.03, "Y": 0.02, "W": 0.58}, "threshold_shift_V": 0.172, "largest_force_left_eV_per_angstrom": 0.113, "dopants": {"W": {"effective_coordination_number": 4.52, "oxygen_bond_angstrom": 1.837, "share_of_its_oxygens_on_Si": 0.0, "share_of_its_oxygens_on_Hf": 0.44}, "Y": {"effective_coordination_number": 5.63, "oxygen_bond_angstrom": 2.269, "share_of_its_oxygens_on_Si": 0.32, "share_of_its_oxygens_on_Hf": 0.61}}, "Si_O_Si_bridges": 44, "oxygens_on_one_Si": 8, "O_O_bonds": 0}, "structure_from_the_learned_potentials": {"cell_angstrom": [10.5, 10.5, 30.0], "elements": "O Si O O O O O O Si Si O O O Si O O O Si O O Si O O O Si Si O Si Si Si Si O O O O O O Si Si O Si O Si O O O O O Si Si O O O Si O O O Si O O Si O Si O O Si Si O O O O O Hf O O O Hf O O O O O O O O O Hf O Hf O O O O O O O Hf O O O O O Hf O Hf O O O Hf O Hf Hf Hf O O O Hf O Hf Hf O O O Hf Hf O Hf O Hf O O Hf O O O Hf O Hf Hf Hf O Hf O O O O O Y O O O O W Y O O Y Y O O O O W Y O O Y", "tags": "11000011000111110101000110110001100010001001010111000100100101010110100021211122221122221212212211122111121222221212111121122122212211111212211111111111111111111111111", "positions_angstrom": [[9.588, 3.991, 12.372], [0.708, 1.248, 9.569], [7.84, 9.416, 5.9], [8.157, 5.403, 7.689], [1.144, 0.239, 6.147], [3.814, 4.537, 5.887], [6.762, 0.935, 9.945], [5.695, 9.19, 10.726], [5.002, 1.686, 6.422], [2.759, 5.348, 6.85], [5.724, 2.92, 5.676], [4.162, 10.353, 12.715], [8.137, 9.207, 10.067], [2.86, 7.659, 13.314], [7.034, 4.438, 11.813], [2.477, 6.102, 13.468], [7.448, 3.324, 9.198], [8.559, 5.005, 11.643], [1.737, 1.59, 8.269], [4.204, 7.768, 12.405], [8.158, 5.497, 6.062], [0.932, 2.723, 5.949], [3.029, 6.828, 6.268], [9.086, 5.06, 10.085], [1.598, 9.229, 11.03], [9.995, 9.21, 8.952], [0.09, 8.637, 10.496], [0.43, 3.126, 12.09], [6.322, 9.556, 6.466], [4.019, 7.942, 6.884], [8.679, 4.283, 8.74], [5.453, 5.709, 10.155], [8.623, 6.486, 12.239], [1.177, 5.092, 6.749], [6.14, 9.698, 8.084], [0.122, 8.522, 5.904], [0.505, 2.136, 13.402], [4.744, 5.787, 8.746], [5.435, 4.437, 6.131], [9.903, 0.354, 9.002], [5.542, 4.447, 11.188], [5.652, 0.36, 5.806], [0.051, 3.935, 6.527], [4.356, 4.736, 12.194], [9.838, 3.474, 7.921], [5.226, 3.066, 10.377], [8.956, 8.503, 7.94], [3.105, 9.025, 10.494], [4.34, 9.193, 11.604], [6.201, 2.307, 9.323], [4.578, 7.365, 8.321], [5.369, 8.294, 6.052], [9.338, 4.465, 5.573], [0.79, 2.13, 15.022], [8.583, 6.984, 5.662], [2.973, 9.179, 6.793], [0.281, 2.488, 10.561], [1.333, 9.26, 6.75], [5.412, 1.902, 7.968], [1.786, 4.008, 12.088], [9.041, 8.372, 6.318], [1.181, 3.537, 15.697], [1.845, 1.586, 6.649], [1.617, 8.548, 12.549], [5.596, 4.886, 7.693], [2.985, 4.588, 13.03], [6.696, 9.85, 9.632], [3.397, 1.702, 6.24], [1.382, 0.307, 10.737], [3.217, 5.222, 8.433], [0.969, 8.95, 8.307], [6.674, 5.241, 5.432], [6.426, 7.722, 24.141], [4.24, 7.909, 18.612], [10.383, 5.983, 24.515], [9.202, 6.074, 20.986], [0.084, 1.016, 20.413], [2.717, 9.351, 17.126], [2.325, 9.479, 24.562], [5.13, 9.471, 24.511], [2.643, 4.224, 22.738], [10.424, 4.235, 22.552], [4.083, 9.466, 20.946], [7.707, 4.274, 19.687], [2.325, 5.974, 24.556], [7.899, 0.725, 22.75], [6.425, 0.722, 24.138], [7.571, 9.476, 24.568], [2.501, 4.109, 20.119], [10.43, 0.726, 22.555], [7.497, 1.114, 15.535], [10.375, 2.487, 24.506], [2.649, 0.724, 22.747], [0.762, 5.504, 19.645], [5.18, 7.716, 22.553], [7.902, 7.729, 22.757], [3.691, 7.462, 16.619], [3.804, 5.825, 20.873], [1.012, 2.825, 20.481], [5.172, 4.221, 22.545], [2.319, 2.478, 24.557], [9.53, 0.617, 18.686], [5.638, 0.381, 20.55], [9.421, 9.459, 20.753], [5.823, 4.096, 20.5], [10.432, 7.74, 22.562], [1.47, 0.37, 19.052], [7.896, 4.23, 22.745], [3.763, 5.973, 23.028], [7.566, 2.476, 24.556], [9.014, 5.979, 23.041], [1.175, 4.228, 24.135], [5.002, 7.488, 20.402], [5.178, 0.718, 22.55], [0.177, 8.103, 16.079], [5.128, 5.967, 24.507], [8.187, 9.48, 18.947], [4.441, 0.605, 18.982], [0.053, 7.528, 20.357], [5.556, 2.064, 17.952], [5.124, 2.474, 24.504], [5.702, 9.534, 15.515], [2.446, 3.828, 18.218], [1.181, 7.729, 24.145], [1.176, 0.728, 24.14], [9.755, 3.381, 18.285], [3.765, 9.475, 23.034], [7.571, 5.972, 24.566], [9.009, 2.479, 23.032], [6.336, 2.181, 20.275], [10.381, 9.487, 24.526], [3.76, 2.475, 23.027], [3.872, 2.854, 20.912], [2.365, 6.108, 16.673], [9.097, 2.308, 20.969], [8.623, 1.959, 17.359], [6.238, 6.135, 19.894], [6.421, 4.223, 24.133], [2.981, 9.593, 19.124], [9.018, 9.479, 23.046], [2.65, 7.727, 22.75], [9.612, 4.163, 20.246], [1.807, 8.291, 20.109], [4.466, 1.935, 16.349], [5.071, 3.959, 18.614], [8.713, 9.715, 16.678], [5.072, 5.991, 16.515], [6.839, 5.43, 17.841], [10.044, 1.561, 15.964], [6.625, 9.162, 20.227], [3.374, 3.674, 14.264], [3.198, 8.333, 14.757], [7.418, 9.888, 15.196], [3.806, 0.195, 14.857], [7.067, 0.651, 18.255], [7.1, 3.219, 17.155], [8.805, 8.488, 11.979], [0.642, 10.202, 16.968], [9.066, 5.809, 16.869], [7.838, 9.849, 13.458], [1.788, 0.856, 15.308], [8.042, 7.89, 15.166], [9.053, 7.61, 16.653], [3.627, 4.128, 16.312], [9.882, 8.201, 18.508], [7.536, 7.77, 17.879], [0.663, 4.851, 17.342]]}, "structure_after_r2SCAN": {"cell_angstrom": [10.5, 10.5, 30.0], "elements": "O Si O O O O O O Si Si O O O Si O O O Si O O Si O O O Si Si O Si Si Si Si O O O O O O Si Si O Si O Si O O O O O Si Si O O O Si O O O Si O O Si O Si O O Si Si O O O O O Hf O O O Hf O O O O O O O O O Hf O Hf O O O O O O O Hf O O O O O Hf O Hf O O O Hf O Hf Hf Hf O O O Hf O Hf Hf O O O Hf Hf O Hf O Hf O O Hf O O O Hf O Hf Hf Hf O Hf O O O O O Y O O O O W Y O O Y Y O O O O W Y O O Y", "tags": "11000011000111110101000110110001100010001001010111000100100101010110100021211122221122221212212211122111121222221212111121122122212211111212211111111111111111111111111", "positions_angstrom": [[9.591, 3.967, 12.359], [0.706, 1.222, 9.535], [7.84, 9.416, 5.9], [8.157, 5.403, 7.689], [1.144, 0.239, 6.147], [3.814, 4.537, 5.887], [6.748, 0.915, 9.956], [5.659, 9.121, 10.657], [5.002, 1.686, 6.422], [2.759, 5.348, 6.85], [5.724, 2.92, 5.676], [4.009, 10.217, 12.552], [8.128, 9.203, 10.059], [2.767, 7.484, 13.122], [7.032, 4.406, 11.796], [2.356, 5.937, 13.252], [7.448, 3.324, 9.198], [8.555, 4.974, 11.632], [1.737, 1.59, 8.269], [4.133, 7.631, 12.257], [8.158, 5.497, 6.062], [0.932, 2.723, 5.949], [3.029, 6.828, 6.268], [9.09, 5.053, 10.084], [1.577, 9.179, 10.93], [9.995, 9.21, 8.952], [0.06, 8.608, 10.449], [0.353, 3.019, 11.992], [6.322, 9.556, 6.466], [4.019, 7.942, 6.884], [8.679, 4.283, 8.74], [5.443, 5.688, 10.161], [8.625, 6.443, 12.24], [1.177, 5.092, 6.749], [6.14, 9.698, 8.084], [0.122, 8.522, 5.904], [0.314, 1.909, 13.199], [4.744, 5.787, 8.746], [5.435, 4.437, 6.131], [9.903, 0.354, 9.002], [5.54, 4.411, 11.173], [5.652, 0.36, 5.806], [0.051, 3.935, 6.527], [4.353, 4.647, 12.191], [9.838, 3.474, 7.921], [5.222, 3.041, 10.359], [8.956, 8.503, 7.94], [3.051, 8.902, 10.347], [4.274, 9.062, 11.463], [6.21, 2.289, 9.318], [4.578, 7.365, 8.321], [5.369, 8.294, 6.052], [9.338, 4.465, 5.573], [0.481, 1.841, 14.826], [8.583, 6.984, 5.662], [2.973, 9.179, 6.793], [0.168, 2.434, 10.473], [1.333, 9.26, 6.75], [5.412, 1.902, 7.968], [1.768, 3.792, 11.94], [9.041, 8.372, 6.318], [0.897, 3.239, 15.491], [1.845, 1.586, 6.649], [1.569, 8.443, 12.418], [5.596, 4.886, 7.693], [2.921, 4.423, 12.897], [6.688, 9.834, 9.627], [3.397, 1.702, 6.24], [1.401, 0.271, 10.687], [3.217, 5.222, 8.433], [0.969, 8.95, 8.307], [6.674, 5.241, 5.432], [5.922, 7.332, 23.856], [3.805, 7.574, 18.373], [9.878, 5.593, 24.23], [8.704, 5.699, 20.699], [-0.393, 0.64, 20.146], [2.224, 8.969, 16.917], [1.82, 9.089, 24.277], [4.625, 9.081, 24.226], [2.138, 3.834, 22.453], [9.919, 3.845, 22.266], [3.622, 9.092, 20.681], [7.212, 3.873, 19.418], [1.821, 5.584, 24.271], [7.394, 0.335, 22.465], [5.92, 0.332, 23.853], [7.066, 9.086, 24.283], [1.984, 3.749, 19.89], [9.925, 0.336, 22.269], [7.114, 0.913, 15.286], [9.87, 2.096, 24.22], [2.144, 0.334, 22.462], [0.288, 5.159, 19.391], [4.675, 7.326, 22.268], [7.397, 7.339, 22.472], [3.297, 7.142, 16.406], [3.367, 5.432, 20.59], [0.499, 2.46, 20.212], [4.668, 3.831, 22.26], [1.814, 2.088, 24.272], [9.108, 0.284, 18.406], [5.17, -0.0, 20.279], [8.934, 9.087, 20.465], [5.31, 3.756, 20.212], [9.927, 7.35, 22.277], [1.041, 0.043, 18.836], [7.391, 3.84, 22.46], [3.259, 5.583, 22.743], [7.062, 2.086, 24.271], [8.509, 5.589, 22.756], [0.671, 3.838, 23.85], [4.576, 7.122, 20.13], [4.674, 0.328, 22.265], [-0.275, 7.826, 15.761], [4.624, 5.577, 24.222], [7.736, 9.128, 18.656], [4.014, 0.202, 18.694], [-0.431, 7.158, 20.062], [5.155, 1.709, 17.728], [4.619, 2.084, 24.219], [5.366, 9.327, 15.24], [1.959, 3.492, 18.005], [0.676, 7.339, 23.86], [0.671, 0.338, 23.854], [9.31, 3.089, 17.99], [3.26, 9.085, 22.748], [7.066, 5.582, 24.281], [8.504, 2.089, 22.746], [5.805, 1.823, 19.991], [9.876, 9.097, 24.24], [3.255, 2.085, 22.742], [3.362, 2.478, 20.632], [1.962, 5.801, 16.45], [8.601, 1.928, 20.684], [8.218, 1.637, 17.078], [5.796, 5.771, 19.604], [5.916, 3.833, 23.848], [2.511, 9.236, 18.882], [8.513, 9.089, 22.76], [2.145, 7.337, 22.465], [9.115, 3.787, 19.961], [1.316, 7.934, 19.854], [4.063, 1.608, 16.137], [4.61, 3.611, 18.322], [8.311, 9.444, 16.414], [4.672, 5.665, 16.311], [6.434, 5.07, 17.565], [9.678, 1.296, 15.696], [6.165, 8.783, 19.932], [3.209, 3.476, 14.124], [3.018, 8.115, 14.591], [7.073, 9.689, 14.941], [3.491, -0.007, 14.637], [6.65, 0.297, 18.0], [6.68, 2.879, 16.931], [8.803, 8.434, 11.935], [0.232, 9.888, 16.716], [8.648, 5.495, 16.521], [7.605, 9.716, 13.236], [1.428, 0.537, 15.122], [7.609, 7.638, 14.857], [8.607, 7.292, 16.323], [3.248, 3.827, 16.192], [9.426, 7.837, 18.208], [7.09, 7.456, 17.54], [0.243, 4.561, 17.086]]}, "run_times": ["melt and quench of 2 cells with the learned potential PET-MAD, 64 runs (167 atoms): 2,083 to 6,681 s each on 4 vCPUs (AMD EPYC, Intel Xeon).", "r²SCAN relaxation, 128 runs (167 atoms): 107 to 625 s each on 16 vCPUs (AMD EPYC, Intel Xeon).", "HSE06 single point, 4 runs (167 atoms): 434 to 575 s each on 16 vCPUs (AMD EPYC)."]}